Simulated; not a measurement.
{"formula": "Yb7Co4InGe12", "space_group": "P4/m", "property": "electric field gradients and quadrupole couplings", "method": {"name": "r²SCAN", "program": "dft", "known_error": "In our tests on 74 crystals, 83 quadrupole couplings of various elements lay typically 10% from the measured ones, and within 25% four times in five, though small ones can be far off."}, "notes": ["The gradients are for atoms at rest. Vzz is the tensor's principal value of largest size. A coupling is the size of eQVzz/h, for the isotope's tabulated quadrupole moment Q (Stone, IAEA, INDC(NDS)-0833, 2021). A site's number counts its element's sites in the structure's order.", "Spin–orbit coupling is left out, which can move the gradients at and beside Yb and In. In our tests it moved some heavy elements' by next to nothing, and Bi's in Bi₂Se₃ by over half.", "The remaining notes are on the crystal's structure and ground state.", "r²SCAN binds trivalent Yb too weakly, by about 0.6 eV for each Yb atom beyond its usual error, and divalent YbCl₂ by 0.4, in our tests against measurement. It also puts Yb's filled 4f levels too high, which narrows the gap of a compound of divalent Yb or closes it."], "caution": "Some of these results are doubtful; see the notes after them.", "structure": {"cell": {"a": 10.275, "c": 4.199}, "sites": [["Yb", "1a", 0, 0, 0], ["Yb", "2f", 0, 0.5, 0.5], ["Yb", "4k", 0.3244, 0.3275, 0.5], ["Co", "4j", 0.1154, 0.7226, 0], ["In", "1c", 0.5, 0.5, 0], ["Ge", "4j", 0.1142, 0.2856, 0], ["Ge", "4j", 0.211, 0.5148, 0], ["Ge", "4k", 0.0664, 0.805, 0.5]], "relaxed_in": "r²SCAN", "starting_structure": "a measured one from the Crystallography Open Database"}, "values": {"sites": {"Yb1": {"Vzz_1e21_V_per_m2": null}, "Yb2": {"Vzz_1e21_V_per_m2": null}, "Yb3": {"Vzz_1e21_V_per_m2": null}, "Co": {"Vzz_1e21_V_per_m2": 2.83, "asymmetry": 0.04, "isotope": "59Co", "quadrupole_coupling_size_MHz": 28.7, "highest_NQR_line_MHz": 6.16}, "In": {"Vzz_1e21_V_per_m2": -8.91, "asymmetry": 0.0, "Vzz_axis": "along c", "isotope": "115In", "quadrupole_coupling_size_MHz": 166, "highest_NQR_line_MHz": 27.7}, "Ge1": {"Vzz_1e21_V_per_m2": -12.2, "asymmetry": 0.11, "isotope": "73Ge", "quadrupole_coupling_size_MHz": 57.9, "highest_NQR_line_MHz": 9.64}, "Ge2": {"Vzz_1e21_V_per_m2": 10.2, "asymmetry": 0.5, "isotope": "73Ge", "quadrupole_coupling_size_MHz": 48.2, "highest_NQR_line_MHz": 7.86}, "Ge3": {"Vzz_1e21_V_per_m2": 19.9, "asymmetry": 0.24, "isotope": "73Ge", "quadrupole_coupling_size_MHz": 94.4, "highest_NQR_line_MHz": 15.7}}}, "ground_state": {"method": "r²SCAN", "program": "dft", "energy_above_hull_meV_per_atom": 0, "magnetic_order": "none"}, "notes_on_the_results": {"notes": ["In 10²¹ V/m², Vzz comes out as +9.08 (asymmetry 0.00) at Yb1, +6.66 (asymmetry 0.02) at Yb2 and +6.43 (asymmetry 0.58) at Yb3. That isn't given as a value, since the f shell may be partly filled, and this calculation can't be relied on for which of its orbitals are filled.", "By Löwdin's projections, In's p orbital along the axis of Vzz holds 0.81 electrons, and the two across it 0.61 each on average. These counts move charge from anions to cations, so they compare only between sites with like neighbours, and to about 0.03 electron. In our tests such counts followed large changes of a gradient, but not always those of about 10%.", "At Co, Ge1, Ge2 and Ge3, a coarser mesh of k-points may change the gradient by up to a quarter, or by 0.04 × 10²¹ V/m² where it is small.", "The remaining notes are on the crystal's structure and ground state.", "Spin–orbit coupling takes the ground state's density of states at the Fermi level from 0.80 to 1.61 per eV per atom. So large a change may come from a sharp peak, and is then unreliable."]}, "run_times": {"this_property": ["r²SCAN single point with electric field gradients, 2 runs (24 atoms): 50 s (192 k-points) and 61 s (450 k-points) on 16 vCPUs (AMD EPYC).", "r²SCAN single point (24 atoms, 192 k-points): 67 s on 16 vCPUs (AMD EPYC).", "Together these used 47 vCPU-minutes."]}}